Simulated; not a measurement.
{"formula": "Rh2Ge3Se3", "space_group": "R-3", "property": "point defect", "of": {"defect": "O on Se's site", "site": ["Se", "18f", 0.0509, 0.597, 0.5966]}, "method": {"name": "HSE06 supercell at one k-point, with the atoms held where r²SCAN left them after a search in PBEsol, and corrected for its size", "program": "VASP 6.6.1, with our DFT code for the band gap and the permittivities, and pydefect 0.10.1 for the correction"}, "notes": ["An electron that might trap itself beside it wasn't sought. Only the nearest neighbours are listed, so longer bonds may be left out."], "caution": "Some of these results are doubtful; see the notes after them.", "structure": {"cell": {"a": 12.125, "c": 14.93}, "sites": [["Rh", "6c", 0, 0, 0.2469], ["Rh", "18f", 0.0011, 0.4973, 0.2491], ["Ge", "18f", 0.0106, 0.174, 0.8391], ["Ge", "18f", 0.0587, 0.6036, 0.106], ["Se", "18f", 0.0242, 0.1866, 0.3338], ["Se", "18f", 0.0509, 0.597, 0.5966]], "relaxed_in": "r²SCAN", "starting_structure": "a calculated one from the Materials Project"}, "values": {"host_band_gap_eV": 0.97}, "ground_state": {"method": "r²SCAN", "program": "our DFT code", "energy_above_hull_meV_per_atom": 0, "magnetic_order": "none"}, "notes_on_the_results": {"notes": ["Charges from +2 to −4 were calculated, in a supercell of 64 atoms whose images lie 12.1 Å apart. There, at one mean-value k-point, away from Γ, VASP relaxed 28 defect structures with PBEsol, and then, with r²SCAN, the best at each charge that the defect held. A relaxation stops, often at its first step in the second functional, once it is predicted to gain under 4 meV more in the first or 8 meV in the second, and that gain is counted. One that runs out of steps may have up to 50 meV left. The size correction (after Kumagai and Oba) uses a static permittivity of 22. Of two sites it is on the one that is lowest at a charge of 0, by 0.01 eV in PBEsol. Its other charges were started only there, and on another site its levels may differ.", "VASP then ran HSE06 on three of the defect's structures and on the perfect cell, with the atoms held. Those are the states that were stable in r²SCAN or might become so, and the hybrid hasn't tested any other charge. The valence-band top is the perfect cell's highest level, moved by r²SCAN's step from its k-point to the true top, and the gap of 1.0 eV is HSE06's by our DFT code.", "A charge of −3 isn't counted, since its last carriers are probably the band's own, which only so small a cell holds near the defect.", "As the Fermi level rises through the gap, the defect's charge seems to go from 0 to −3. (0/−3) isn't settled: at a charge of −1, a further hole may well be held like the one before it, but this method can't show by how much. The charge of 0 may not be stable at all, since the state at a charge of −2 may lie lower. No positive state was found to be stable in the gap.", "Counting from the valence-band top, the study from r²SCAN's energies, in the same gap, has no level in the gap.", "At a charge of 0, it has 1 Ge at 1.81 Å and 2 Rh at 2.42 Å, where Se had 2 Rh at 2.52 Å and 2 Ge at 2.52 to 2.69 Å (of which 1 Ge is now 3.63 Å away), and lies 0.6 Å off the site. At a charge of −3, with one unpaired electron and 38% of the atoms' spin on one Rh, it has 2 Ge at 1.88 to 1.92 Å, where Se had 2 Rh at 2.52 Å and 2 Ge at 2.52 to 2.69 Å (of which 2 Rh are now 3.04 to 3.15 Å away), and lies 0.8 Å off the site.", "At a charge of −3 a carrier has a wide orbital, which in so small a cell gains up to 0.10 eV too much by exchange with itself, so it may be bound that much less.", "These further numbers aren't settled. By HSE06's own states, at 0, −3 and −4, (0/−3) lies 0.07 eV below the conduction-band bottom. The energy of so spread an electron depends on the cell. At its one k-point, the perfect crystal's lowest empty level lies 0.15 eV above the conduction-band bottom, and the electron gains up to 0.10 eV by exchange with itself.", "The remaining notes are on the crystal's structure and ground state.", "At its size, the gap in r²SCAN is typically 20 to 40% too narrow, by our tests, and can be under half the real one."], "on_the_method": {"known_error": "This sort of defect wasn't checked systematically, but donors' levels deeper than 0.1 eV were 0.3 eV from measured ones on average, and anion vacancies' 0.5 eV."}}, "run_times": {"this_property": ["Our DFT code, r²SCAN single point (32 atoms, 3×3×3 k-mesh): 26 s on 4 vCPUs (AMD EPYC).", "Our DFT code, HSE06 single point with band energies (32 atoms, 32 k-points, bands at 1 k-point): 5.1 min on 32 vCPUs (AMD EPYC).", "Our DFT code, HSE06 single point (32 atoms, 32 k-points): 3.8 min on 32 vCPUs (AMD EPYC).", "Our DFT code, r²SCAN single point with band energies (32 atoms, 32 k-points, bands at 4 k-points): 14 s on 16 vCPUs (AMD EPYC).", "Our DFT code, r²SCAN DFPT Γ-point phonons, permittivity and Born charges with their ground state (32 atoms, 54 k-points, further k-points of its own for the field's response): 10 min on 16 vCPUs (AMD EPYC).", "pydefect, finite-size charge corrections, 31 runs: 2 to 3 s each on 4 vCPUs (AMD EPYC), summing to 79 s.", "Its runs, timed or not, include those on the perfect crystal, and the semilocal search for the defect's structures."]}}